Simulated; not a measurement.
{"formula": "MoN", "space_group": "P6_3mc", "property": "relaxed structure and ground state", "method": {"name": "rev-vdW-DF2", "program": "VASP 6.6.1", "in_general": "The crystal is relaxed with density functional theory in VASP, a plane-wave PAW code, using rev-vdW-DF2, a nonlocal van der Waals functional, with spin. DFT starts from a learned potential's guess (PET-MAD or PET-OMat) where that lies near the starting structure, and from the starting structure too where the guess goes far. A few collinear magnetic orders are tried wherever a moment survives, and the relaxation keeps the starting symmetry unless such an order lowers it. All this is at 0 K, for perfectly ordered crystals, without zero-point energy, spin–orbit coupling or a Hubbard U. VASP gives the energies, forces and stresses, and our own optimiser moves the atoms and the cell, with the stress corrected for the finite cutoff."}, "values": {"volume_Å3_per_atom": 10.02, "density_g_per_cm3": 9.11, "formation_energy_eV_per_atom": -0.59, "band_gap_eV": 0.0, "magnetic_order": "none"}, "structure": {"cell": {"a": 5.722, "c": 5.652}, "sites": [["Mo", "2a", 0, 0, 0], ["Mo", "6c", 0.4891, 0.5109, 0.0063], ["N", "2b", "1/3", "2/3", 0.7349], ["N", "6c", 0.1666, 0.8334, 0.2617]], "relaxed_in": "rev-vdW-DF2", "starting_structure": "a measured one from the Crystallography Open Database", "before_relaxation": {"space_group": "P6_3mc", "cell": {"a": 5.737, "c": 5.619}, "sites": [["Mo", "2a", 0, 0, 0], ["Mo", "6c", 0.4885, 0.5115, 0], ["N", "2b", "1/3", "2/3", 0.73], ["N", "6c", 0.1676, 0.8324, 0.2575]]}}, "measured": ["Measured at an unlisted temperature: a = 5.737 Å and c = 5.619 Å (Bull et al., Journal of Solid State Chemistry 177, 1488, 2004; COD 1532798). The relaxed volume is 0.1% larger. In the measured cell, the relaxed fractional coordinates put every atom within 0.03 Å of its measured place."], "notes_on_the_results": {"notes": ["Relaxed MoN: space group P6_3mc, 16 atoms in the primitive cell, 10.02 Å³ per atom, 9.11 g/cm³", "Neighbours: Mo1 has 6 N (3 at 2.13 and 3 at 2.22 Å) and 8 Mo (2 at 2.83 and 6 at 2.86 Å) [MoN₆ octahedron, angles 80 to 98°]. Mo2 has 6 N (2 at 2.16, 2 at 2.18 and 2 at 2.20 Å) and 8 Mo at 2.67 to 3.05 Å [MoN₆ octahedron, angles 81 to 104°]. N1 has 6 Mo at 2.18 Å. N2 has 6 Mo at 2.13 to 2.22 Å.", "Formation energy: −0.590 eV per atom, from bcc Mo (space group Im-3m) and N₂ molecules.", "Magnetism: no moments. No lower state came from starting with parallel spins.", "Band gap (rev-vdW-DF2): none, so it is a metal. The density of states at the Fermi level, averaged over about 0.1 eV, is 0.38 per eV per atom."]}, "run_times": {"this_calculation": ["VASP, rev-vdW-DF2 single point, 3 runs (16 atoms, light settings): from 58 s (6×6×6 k-mesh) to 8.0 min (4×4×4 k-mesh, spin-polarised) on 32 vCPUs, summing to 10 min.", "The learned potential PET-OMat, finite-difference Hessian to precondition DFT's relaxation, 2 runs (16 atoms): 9 s each on 4 vCPUs (Intel Xeon).", "VASP, rev-vdW-DF2 relaxation, 2 runs (16 atoms): 4.6 min (7×7×7 k-mesh, 4 steps) and 6.8 min (150 k-points, 6 steps) on 32 vCPUs (AMD EPYC).", "VASP, rev-vdW-DF2 single point with band energies (16 atoms, 7×7×7 k-mesh, bands at 84 k-points): 2.7 min on 32 vCPUs (AMD EPYC).", "Together these used 13 vCPU-hours."]}}